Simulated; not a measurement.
{"formula": "Cs3Sb2Cl9", "space_group": "P-3m1", "property": "large polarons", "method": {"name": "r²SCAN+rVV10, by Fröhlich's model and Feynman's solution of it, from the band masses, the Born charges and the vibrations at Γ, with the response to a field in r²SCAN", "program": "dft", "known_error": "In our tests on six simple semiconductors and halides, the electrons' coupling lay within 20% of the value that follows from measurements in five (listed by Devreese, arXiv:cond-mat/0004497) and was half of it in CuCl (whose measured phonon we took from memory), and holes, edges of d or f bands and compounds of Pb, Bi or Po weren't tested."}, "notes": ["Spin–orbit coupling is left out. Where an edge is made of the levels of Sb, other than s levels, it can change that carrier's mass severalfold, and the other values change with the mass.", "Masses are in electron masses, at the polar phonons' energy from each band edge, and α is the Fröhlich coupling. The model leaves out short-range forces, which can trap a carrier whatever its α.", "Here k is in the reciprocal vectors of the cell that is given.", "The remaining notes are on the crystal's structure and ground state.", "The gap of a halide in r²SCAN+rVV10 is typically 25 to 35% too narrow, by our tests.", "With spin–orbit coupling a gap in r²SCAN+rVV10 is usually too narrow, so it needn't be nearer the real one than the gap without."], "structure": {"cell": {"a": 7.497, "c": 9.231}, "sites": [["Cs", "1a", 0, 0, 0], ["Cs", "2d", "1/3", "2/3", 0.3311], ["Sb", "2d", "1/3", "2/3", 0.8094], ["Cl", "3e", 0.5, 0, 0], ["Cl", "6i", 0.1714, 0.8286, 0.6611]], "relaxed_in": "r²SCAN+rVV10", "starting_structure": "a calculated one from the Materials Project"}, "values": {"electron_frohlich_coupling": 3.99, "electron_polaron_binding_meV": 100, "electron_polaron_mass_m_e": 2.2, "hole_frohlich_coupling": 4.71, "hole_polaron_binding_meV": 119, "hole_polaron_mass_m_e": 3.5, "mean_longitudinal_polar_phonon_meV": 24}, "ground_state": {"method": "r²SCAN+rVV10", "program": "dft", "energy_above_hull_meV_per_atom": 0, "magnetic_order": "none"}, "notes_on_the_results": {"notes": ["ε∞ is 3.58 and ε₀ is 10.7, and 1/ε∞ − 1/ε₀, as a mean over directions, is 0.186. The longitudinal polar modes that screen most lie between 8 and 36 meV. One mean stands for them only roughly.", "Electrons, at a point near k = (0, 0.17, 0.42): the conductivity mass is 0.77, and α uses ⟨√m⟩² = 0.73. Summed over the polar modes, α is 3.99, and with a mean phonon of 24 meV the length √(ħ/2mω) is 14.9 Å. The polaron is bound by 99.6 meV, and its mass is 2.2. With the band's anisotropy, the coupling adds to the polaron's mass, to first order, as α = 4.42 would in a round band. By direction and band, the masses run from about 0.43 to 1.7 or more, so one mass stands for them only roughly. Another valley at Γ, 0.09 eV further from the gap, is left out.", "Holes, at Γ: the conductivity mass is 0.88, and α uses ⟨√m⟩² = 1.0. Summed over the polar modes, α is 4.71, and with a mean phonon of 24 meV the length √(ħ/2mω) is 12.7 Å. The polaron is bound by 119 meV, and its mass is 3.5. With the band's anisotropy, the coupling adds to the polaron's mass, to first order, as α = 5.40 would in a round band. By direction and band, the masses run from about 0.45 to 1.6 or more, so one mass stands for them only roughly.", "Each band within 0.12 eV of an edge is calculated out to 0.4 Å⁻¹ from it, and interpolated smoothly between the calculated directions. The conductivity mass is from the carriers' mean squared speed in those bands, by Boltzmann's weights. Their kT is set to two fifths of the phonons' energy, so that a parabolic band's current would be carried at that energy.", "For the coupling and the range of masses, a band is taken as a parabola in each direction, which understates α and the polaron's mass where it flattens further out. Where it doesn't reach the phonons' energy, the parabola is fitted where it comes nearest to that, and is rough. In the coupling, a split-off band counts by its Boltzmann factor at 300 K, or is left out if it's over 0.04 eV away and flat in some direction. A polaron's mass is the conductivity mass times the factor that Feynman's whole solution gives for the ellipsoid that best fits its band."]}, "run_times": {"this_property": ["r²SCAN+rVV10 finite-difference Γ-point phonons with their ground state (14 atoms, 36 k-points): 70 s on 16 vCPUs (Intel Xeon).", "r²SCAN DFPT permittivity and Born charges with their ground state (14 atoms, 36 k-points, further k-points of its own for the field's response): 12 s on 16 vCPUs (AMD EPYC).", "r²SCAN+rVV10 single point with band energies, 2 runs (14 atoms, 18 k-points): 10 s (bands at 197 k-points) and 11 s (bands at 56 k-points) on 16 vCPUs (AMD EPYC).", "r²SCAN+rVV10 single point with band energies, 4 runs (14 atoms, 18 k-points): from 13 s (bands at 1 k-point) to 17 s (bands at 3 k-points) on 4 vCPUs (Intel Xeon), summing to 59 s.", "Together these used 31 vCPU-minutes."]}}